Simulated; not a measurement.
{"defect": "Nb in place of Hf", "place": "10.5 Å from the electrode's outer plane at interface 2, in the monoclinic HfO₂", "stack": "monoclinic HfO₂(010) between Mo(110) electrodes with 5.6 more O per nm²", "series": ["Nb in place of the oxide's cation, in a stack of monoclinic HfO₂(010) between Mo(110) electrodes with 5.6 more O per nm², by its depth", "Impurities in place of the oxide's cation in the middle of the oxide, in a stack of monoclinic HfO₂(010) between Mo(110) electrodes with 5.6 more O per nm², by the element", "Nb in place of the oxide's cation in the middle of the oxide, for monoclinic HfO₂ between electrodes, by the electrode"], "model": "The clean cell has 255 atoms and an area of 107 Å², with sides of 10.6 and 10.2 Å. It repeats the electrode and the oxide with no vacuum, so it's a shorted capacitor with two interfaces, whose outer planes of metal are 21.5 Å apart. The electrode is 5 atomic planes of bcc Mo(110). It's strained by +2.5% and −1.0% in the plane, to fit the oxide, which has r²SCAN's lattice. The oxide has 6 O atoms beyond its formula for each interface. From interface 1 to 2, its planes of 8 cations have 14, 16, 16, 16, 16, 16, 16 and 14 O atoms before, between and after them. The learned potential PET-MAD annealed its faces from 2200 K, with springs that kept the electrode whole and the layers from mixing. r²SCAN took the lowest of 3 such stacks, tried 14 local disturbances on it (none of the last round lowered it by over 0.06 eV), and relaxed its atoms and period. It is one model, and a real interface has many structures.", "method": "Plane-wave PAW DFT, with waves that fade out about a cutoff of 510 eV and end at 561, a shifted 2×2×1 k-mesh and 0.2 eV of Gaussian smearing, extrapolated to none. The meta-GGA r²SCAN and the screened hybrid HSE06 each relaxed all the atoms, and the meta-GGA LAK is a single point on r²SCAN's structures. Each functional's last run had a search for lower electronic states, and a free spin unless a note says otherwise. A hybrid gives the oxide the widest gap of these, and is the least suited to the metal. The learned potential PET-MAD relaxed 14 starts at this site. r²SCAN relaxed 2 of the resulting forms, and then the lowest with its ions moved as for a higher and a lower charge. HSE06 began from r²SCAN's lowest, from any near rival of another charge, and with those moves if a level lay near the Fermi level. Before r²SCAN's lowest form was chosen, another learned potential relaxed 64 distortions of the best so far, which gave no new form to try. The lattice is the clean stack's. Every formation energy includes r²SCAN's step to a 4×4×1 mesh, which is −0.00 eV. The oxide's band edges are its bulk's in the same functional, lined up by the potential at its inner atoms. The cell is neutral, so any charge on the defect comes from the electrodes, whose Fermi level sets it. Every value is for this cell's 9.4 × 10¹³ defects per cm², with no correction to a lone defect. Inside the oxide that density favours smaller charges, lowers a positive defect's levels and raises a negative one's. No value has vibrations or temperature.", "known_errors": "Against 10 measured barriers for electrons, in stacks with stoichiometric interfaces, HSE06 was 1.34 eV off on average (42% of their size), mostly too low. That failed our check, as it did no better between like cases than predicting no change. Against 8 measured barriers for electrons, in stacks with oxidised interfaces, HSE06 was 0.80 eV off on average (25% of their size), mostly too low. That failed our check, as it did no better between like cases than predicting no change. A defect's shift of the barrier had the measured sign in 9 of 9 cases in HSE06, as a median over sites, though 7 of those medians were under 0.1 eV. No formation energy or size of a shift was checked. Where this model's barriers differ from a real gate's, a defect inside the oxide can take another charge there, and its energy differs by about its charge times that. In r²SCAN, doubling the cell's area (at one k-point) lowered the formation energies of charged defects inside the oxide by 0.07 to 0.21 eV in HfO₂ (four cases, averaging 3.5% of their mean size) and by 0.4 to 0.5 eV in SiO₂ (three, 23%). It moved two in amorphous Al₂O₃ by −0.1 and +0.7 eV, the second of which had rebuilt the small cell's glass, and two at an interface by up to 0.06 eV. A harder search, from other random starts, agreed within 0.02 eV in 22 of 23 sampled cases, and lowered one O vacancy in a glass by 1.4 eV (23%). Both used only PET-MAD. Further starts from another learned potential lowered 5 of 50 cases by over 0.1 eV, by a median of 0.4 eV (19%) and up to 4.8, and the method says whether this case had those. No search annealed, so a lower form can still be missed, above all in a glass.", "notes": ["In LAK and r²SCAN a level near it lies at the Fermi level and is partly filled, so its charge there isn't a whole one, and depends on the smearing and on this density of defects."], "conventions": "A formation energy exchanges atoms with bcc Nb and hcp Hf. A solid element has its r²SCAN structure and no spin, and a hybrid's energy for a metal is a doubtful zero. Edges and peaks count from the Fermi level, and the near atoms' places from the defect, with z rising through the oxide from interface 1 to 2. The barrier runs from the Fermi level to the oxide's conduction edge, and HSE06's is for its own relaxed stack. The bands' shift fades towards a far electrode because the two are shorted. A peak is one in the density of Kohn–Sham states on the oxide's atoms near the defect, between −5 and +2.8 eV, and isn't a charge transition level. An orbital of both spins that lay wholly on those atoms would count as two states. The defect's charge state counts from the clean site, and is inferred from the count of electrons, the spin and the electrode's gain of Bader electrons, where those agree. Other charge states are given if they were found within 0.7 eV in r²SCAN, or 0.35 in HSE06. The electrode's gain is a tenth to four fifths of the charge, since the oxide's polarisation offsets part of it, and its outer layer can take part.", "the_site_in_the_clean_stack_in_r²SCAN": [{"atom": "Hf161", "bonds_angstrom": ["O 2.04", "O 2.05", "O 2.14", "O 2.14", "O 2.16", "O 2.23", "O 2.25"], "bader_charge": 2.73}], "formation_energy_eV": {"HSE06": 3.32, "LAK": 3.22, "r²SCAN": 3.47}, "inferred_charge_state": {"HSE06": "0", "LAK": "not clear", "r²SCAN": "not clear"}, "electron_barrier_of_the_clean_interface_eV": {"HSE06": 1.55, "LAK": 1.36, "r²SCAN": 1.21}, "agreement_of_the_functionals": {"formation_energy": "the same sign in all, with a spread of 0.25 eV, or 7% of its mean size"}, "relaxed_structure": {"HSE06": {"bonds_angstrom": {"Nb256": {"O177": 2.0, "O153": 2.04, "O164": 2.07, "O175": 2.15, "O149": 2.15, "O171": 2.23, "O145": 2.25}}, "largest_move_of_a_host_atom_angstrom": {"within 5 Å": 0.05, "beyond": 0.02}, "near_atoms_angstrom": {"Nb256": [0.0, 0.0, 0.0], "O177": [0.93, -1.01, 1.46], "O153": [0.0, -1.69, -1.13], "O164": [-1.7, -1.01, 0.63], "O175": [-1.22, 1.4, 1.09], "O149": [1.3, 0.85, -1.5], "O171": [1.43, 1.39, 1.0], "O145": [-1.37, 0.88, -1.56], "Hf156": [-1.73, -2.76, -0.47], "Hf180": [-2.64, 0.02, 2.14], "Hf181": [2.67, 0.03, 2.13], "Hf187": [0.08, 2.28, 2.54], "Hf139": [0.07, 2.25, -2.59], "Hf158": [-2.57, 2.28, -0.47], "Hf159": [2.71, 2.27, -0.47], "O155": [-0.86, 3.34, -1.14], "O140": [-2.66, -1.72, -1.95]}}, "r²SCAN": {"bonds_angstrom": {"Nb256": {"O177": 2.0, "O153": 2.04, "O164": 2.08, "O149": 2.14, "O175": 2.15, "O171": 2.23, "O145": 2.24}}, "largest_move_of_a_host_atom_angstrom": {"within 5 Å": 0.05, "beyond": 0.02}}}, "electrons": {"HSE06": {"oxide_edges_nearest_the_defect_in_the_clean_stack_eV": {"valence": -4.07, "conduction": 1.61}, "those_edges_as_the_layer_of_defects_shifts_them_eV": {"valence": -4.07, "conduction": 1.61}, "peaks_that_it_adds_in_that_gap": [{"eV": -0.93, "state": "filled", "states_on_the_near_atoms": 0.9, "mostly_on": ["Nb256"]}, {"eV": 1.2, "state": "empty", "states_on_the_near_atoms": 1.5, "mostly_on": ["Nb256"]}], "bader_electrons_gained_by_the_electrode": 0.0, "bader_charges": {"Nb256": 2.56, "O177": -1.32, "O153": -1.33, "O164": -1.33, "O175": -1.38, "O149": -1.39, "O171": -1.38}, "their_changes_from_the_clean_stack": {"O177": 0.04, "O153": 0.03, "O164": 0.03, "O175": 0.03, "O149": 0.02, "O171": 0.03}, "spin_on_the_near_atoms_muB": 0.96, "shift_of_the_oxide's_bands_eV_by_distance_from_that_interface": {"4 Å": -0.01, "7 Å": -0.02, "11 Å": 0.0, "15 Å": 0.02, "17 Å": 0.01}}, "LAK": {"oxide_edges_nearest_the_defect_in_the_clean_stack_eV": {"valence": -3.39, "conduction": 1.41}, "those_edges_as_the_layer_of_defects_shifts_them_eV": {"valence": -3.37, "conduction": 1.44}, "peaks_that_it_adds_in_that_gap": [{"eV": -0.24, "state": "at the Fermi level", "states_on_the_near_atoms": 0.9, "mostly_on": ["Nb256"]}, {"eV": 0.6, "state": "empty", "states_on_the_near_atoms": 0.9, "mostly_on": ["Nb256"]}, {"eV": 1.07, "state": "empty", "states_on_the_near_atoms": 0.9, "mostly_on": ["Nb256"]}], "bader_electrons_gained_by_the_electrode": 0.02, "bader_charges": {"Nb256": 2.58, "O177": -1.32, "O153": -1.33, "O164": -1.33, "O149": -1.38, "O175": -1.38, "O171": -1.38}, "their_changes_from_the_clean_stack": {"O177": 0.05, "O153": 0.04, "O164": 0.04, "O149": 0.03, "O175": 0.03, "O171": 0.03}, "spin_on_the_near_atoms_muB": 0.91, "shift_of_the_oxide's_bands_eV_by_distance_from_that_interface": {"4 Å": 0.01, "7 Å": 0.01, "11 Å": 0.03, "15 Å": 0.03, "17 Å": 0.01}}, "r²SCAN": {"oxide_edges_nearest_the_defect_in_the_clean_stack_eV": {"valence": -3.32, "conduction": 1.26}, "those_edges_as_the_layer_of_defects_shifts_them_eV": {"valence": -3.35, "conduction": 1.23}, "peaks_that_it_adds_in_that_gap": [{"eV": -0.19, "state": "at the Fermi level", "states_on_the_near_atoms": 0.9, "mostly_on": ["Nb256"]}, {"eV": 0.5, "state": "empty", "states_on_the_near_atoms": 0.9, "mostly_on": ["Nb256"]}, {"eV": 0.89, "state": "empty", "states_on_the_near_atoms": 0.9, "mostly_on": ["Nb256"]}], "bader_electrons_gained_by_the_electrode": 0.04, "bader_charges": {"Nb256": 2.55, "O177": -1.29, "O153": -1.3, "O164": -1.3, "O149": -1.36, "O175": -1.36, "O171": -1.36}, "their_changes_from_the_clean_stack": {"O177": 0.05, "O153": 0.04, "O164": 0.03, "O149": 0.03, "O175": 0.03, "O171": 0.03}, "spin_on_the_near_atoms_muB": 0.87, "shift_of_the_oxide's_bands_eV_by_distance_from_that_interface": {"4 Å": -0.02, "7 Å": -0.04, "11 Å": -0.03, "15 Å": -0.01, "17 Å": -0.01}}}, "run_times": ["search of the defect's forms with the learned potential PET-MAD (255 atoms): 153 s on 16 vCPUs (AMD EPYC).", "relaxation with r²SCAN (255 atoms): 154 s on 16 vCPUs (AMD EPYC).", "single point with r²SCAN, 3 runs (255 atoms): 282 to 1,565 s each on 32 vCPUs (AMD EPYC, Intel Xeon).", "relaxation with r²SCAN, 4 runs (255 atoms): 775 to 1,860 s each on 32 vCPUs (AMD EPYC, Intel Xeon).", "relaxations with a learned potential, and not DFT (255 atoms): 13 s on one shared H100.", "single point with r²SCAN (255 atoms): 1,213 s on 60 vCPUs (AMD EPYC).", "single point with HSE06, 2 runs (255 atoms): 253 to 334 s each on one H100.", "relaxation with HSE06 (255 atoms): 40 s on one H200.", "single point with HSE06 (255 atoms): 215 s on one H200.", "relaxation with HSE06, 3 runs (255 atoms): 2,206 to 5,297 s each on 60 vCPUs (AMD EPYC).", "single point with LAK, 2 runs (255 atoms): 1,455 to 1,741 s each on 32 vCPUs (AMD EPYC)."]}